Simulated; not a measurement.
{"material": "amorphous TeO₂", "defect": "interstitial F", "method": "These results are calculated by density functional theory, in the hybrid HSE06 unless a key names another functional. The film is modelled by 6 periodic cells, with no surface, which were chosen from 8 for a low energy and a wide gap. First the learned potential PET-MAD-S 1.6 quenched them from the melt at about 50 K/ps, with springs to keep hot anions from pairing. r²SCAN then aged each by keeping whichever of over 100 local disturbances lowered it, and r²SCAN+rVV10 relaxed it to zero stress. Plain r²SCAN then relaxed its atoms once more. Each site is a random hollow of a cell. The film only relaxes about the defect, and isn't melted or annealed with it, so an impurity that was there during growth may be bonded otherwise. The search can move the defect by a bond or more, and to another place at each charge. Our plane-wave PAW DFT code relaxed each charge at fixed volume and spin, first in r²SCAN (500 eV) from distorted starts and from the neighbouring charges' structures, and then in HSE06 (450 eV) from the best of those, at Γ. Spin–orbit coupling and zero-point motion are left out. Charged cells have Kumagai and Oba's correction, and vertical levels that of Gake et al., both in our own code, with the film's dielectric constants from perturbation theory in r²SCAN, at Γ in one to three of its cells.", "known_error": "In our tests, mostly on vacancies, H and main-group guests in oxides and nitrides, a site's thermodynamic level in HSE06 moved by 0.05 eV in VASP at the same structures (root mean square), by 0.2 in a cell four times as large, and by 0.2 with 60% more starts, which moved a mean of six sites by 0.1. Most hardly moved, and a few by 1 eV or more. Those starts moved HSE06's vertical levels by 0.4 eV, and formation energies in both HSE06 and r²SCAN by 0.2, apart from two sites in Si₃N₄. Where we compared them, HSE06's gaps of such cells lay from about 1.5 eV under measured ones (SiO₂ and AlN) to about 1 over (Nb₂O₅), so whether a level near an edge is in a real film's gap isn't settled.", "check_against_measurements": "In HSE06, eleven vertical levels in amorphous oxides were 0.9 eV from measured absorption, photoemission and detrapping energies (root mean square), which misses our bar of 0.6, though an absorption also has the attraction that these leave out. The error in a change was 1.2 eV, against 2.1 for predicting none. HSE06's thermodynamic levels in two silicate glasses failed against redox potentials in melts: under 80% of pairs were in order, and changes were worse than predicting none. A melt compensates each charge and these cells don't, and the errors follow the defect's charge, by about 1 eV for each unit.", "definitions": "A level is the Fermi level at which two relaxed charges are equal in energy, whatever barrier lies between them. A vertical level keeps the atoms of its first charge, and has no attraction between electron and hole. Each method's edges are its own highest filled and lowest empty levels of the same cell with nothing added. They can be tail states, and they and the film's own traps can lie on the miscoordinated atoms that a fast quench leaves. U is the level at which a charge gains an electron less that at which it loses one. It is given only at sites where every carrier is on or beside the defect, so its mean needn't be the difference of the mean levels. A carrier counts as spread if under about half of it lies in a sphere of 15 atoms' volume. So small a cell can't hold a shallow, hydrogen-like state. A state with no unpaired electron is spin-restricted. Each method has its own state of each charge, which is the lowest that it found, except that one with a spread carrier has to be 0.7 eV lower to count, and one with a carrier trapped elsewhere 0.5 eV. Charges that weren't tried can be lower, as the film itself can trap further carriers. A bond is any contact within 0.45 Å of the covalent radii's sum that no third atom bridges at over 80°. Formation energies have the Fermi level at the method's own valence edge, and exchange atoms with F₂ molecules. They leave out what the glass itself gained, where undoing the defect shows a gain. An atom's spin or share is that in its Voronoi cell.", "charges_tried": ["0", "−1"], "site": "4 of 6", "place_angstrom": [12.06, 5.15, 11.82], "the_host_cells_atoms_by_number_of_bonds_in_r2scan": {"O": {"1": 3, "2": 59, "3": 6}, "Te": {"3": 8, "4": 15, "5": 11}}, "structure_before_relaxing_made_from_the_r2scan_host": {"lattice_angstrom": [[12.537, -0.058, 0.458], [-0.056, 11.544, 0.26], [0.458, 0.265, 11.559]], "positions_angstrom": {"O1": [10.78, 6.25, 7.0], "O2": [3.38, 7.62, 10.24], "O3": [12.35, 3.47, 6.59], "O4": [8.45, 5.75, 5.36], "O5": [10.99, 3.39, 11.59], "O6": [0.16, 9.71, 6.45], "O7": [2.92, 10.2, 11.82], "O8": [7.01, 1.0, 10.24], "O9": [11.35, 1.76, 4.79], "O10": [3.28, 4.28, 3.96], "O11": [6.28, 2.68, 6.14], "O12": [9.64, 2.76, 2.69], "O13": [7.9, 2.53, 0.79], "O14": [8.27, 0.73, 6.98], "O15": [9.73, 3.59, 6.33], "O16": [2.31, -0.44, 7.22], "O17": [4.28, 2.74, 9.45], "O18": [11.48, 2.67, 8.94], "O19": [4.43, 6.4, 12.42], "O20": [1.34, 10.95, 2.54], "O21": [1.52, 6.46, 3.62], "O22": [1.85, 5.16, 6.07], "O23": [5.46, 1.57, 0.75], "O24": [4.84, 11.61, 3.21], "O25": [7.72, 4.66, 2.72], "O26": [6.37, 2.29, 3.36], "O27": [4.58, 11.33, 9.63], "O28": [5.67, 8.5, 7.51], "O29": [2.14, 4.3, 10.76], "O30": [10.29, 7.3, 3.62], "O31": [10.35, 7.36, 0.86], "O32": [10.05, 8.6, 7.93], "O33": [11.82, 0.86, 2.49], "O34": [3.6, 8.21, 2.86], "O35": [6.98, 10.05, 10.44], "O36": [2.9, 8.18, 7.57], "O37": [4.67, 8.63, 0.32], "O38": [9.63, 0.25, 1.19], "O39": [6.56, 9.25, 3.88], "O40": [3.01, 2.3, 0.75], "O41": [5.58, 5.67, 7.06], "O42": [5.93, 11.35, 5.8], "O43": [8.91, 8.07, 10.22], "O44": [6.93, 10.94, 1.59], "O45": [7.34, 8.33, 0.96], "O46": [5.19, 3.94, 1.49], "O47": [10.16, 10.73, 6.66], "O48": [1.02, 9.2, 9.26], "O49": [8.82, 2.9, 9.76], "O50": [11.47, 10.47, 4.43], "O51": [7.74, 7.01, 8.02], "O52": [1.34, 2.24, 2.89], "O53": [12.22, 9.39, 1.2], "O54": [3.96, 9.32, 5.34], "O55": [3.1, 5.12, 8.42], "O56": [9.08, 9.53, 2.62], "O57": [1.91, 1.06, 9.57], "O58": [4.04, 6.66, 5.15], "O59": [2.25, 2.69, 7.28], "O60": [9.95, 11.22, 9.35], "O61": [6.67, 5.86, 0.29], "O62": [8.89, 8.91, 5.25], "O63": [5.78, 4.79, 4.5], "O64": [1.53, 4.6, 1.81], "O65": [11.48, 7.15, 9.66], "O66": [12.71, 0.88, 6.87], "O67": [0.73, 7.44, 10.99], "O68": [10.93, 4.95, 2.21], "Te69": [3.86, 4.52, 10.01], "Te70": [11.04, 2.03, 6.73], "Te71": [0.45, 0.61, 3.63], "Te72": [7.11, 2.78, 10.92], "Te73": [6.55, 11.16, 3.78], "Te74": [8.9, 10.4, 8.1], "Te75": [4.1, 9.6, 7.18], "Te76": [10.44, 2.04, 10.33], "Te77": [5.58, 5.74, 1.83], "Te78": [5.58, 11.17, 11.2], "Te79": [6.41, 1.03, 6.96], "Te80": [9.97, 0.86, 2.95], "Te81": [11.49, 6.75, 2.25], "Te82": [1.1, 4.16, 7.5], "Te83": [0.91, 10.87, 0.69], "Te84": [8.3, 8.12, 3.68], "Te85": [2.99, 7.88, 0.73], "Te86": [4.61, 2.18, 2.3], "Te87": [9.21, 4.03, 1.27], "Te88": [3.28, 1.3, 8.41], "Te89": [4.22, 4.83, 5.76], "Te90": [11.85, 8.58, 10.97], "Te91": [7.32, 3.64, 4.33], "Te92": [8.41, 10.08, 0.89], "Te93": [2.71, 7.94, 4.46], "Te94": [1.26, 2.94, 0.89], "Te95": [0.41, 11.0, 7.84], "Te96": [10.24, 5.22, 5.53], "Te97": [9.75, 6.88, 8.78], "Te98": [1.85, 7.46, 9.15], "Te99": [1.41, 4.57, 3.79], "Te100": [6.65, 7.13, 6.54], "Te101": [11.05, 9.24, 5.81], "Te102": [7.05, 8.03, 10.84], "F103": [12.06, 5.15, 11.82]}}, "gap_in_hse06_ev": 3.91, "gap_in_r2scan_ev": 3.1, "levels": [{"charges": "0/−1", "above_valence_edge_in_hse06_ev": 0.67, "below_conduction_edge_in_hse06_ev": 3.24, "above_valence_edge_in_r2scan_ev": 0.29, "notes_on_hse06": ["Here a carrier lies mainly on the film's atoms beyond the defect's first neighbours at charge 0, in a trap that the film has anyway or that the defect made."]}], "states_in_hse06": [{"charge": "0", "unpaired_electrons": 1, "carriers": "some trapped elsewhere in the film", "lowest_of_the_charges_tried_at_fermi_levels": "below 0.67 eV", "formation_energy_in_hse06_ev": -0.87, "formation_energy_in_r2scan_ev": -1.22, "bonds_of_the_added_F": "Te at 1.99 Å", "atoms_with_most_spin": [{"atom": "Te70", "spin": 0.3, "from_the_added_atom_angstrom": 6.5, "bonds": "O at 1.90, O at 1.94, O at 1.94, O at 2.00, O at 2.07 Å"}, {"atom": "O18", "spin": 0.18, "from_the_added_atom_angstrom": 4.7, "bonds": "Te at 1.91, Te at 2.07 Å"}, {"atom": "O9", "spin": 0.15, "from_the_added_atom_angstrom": 5.1, "bonds": "Te at 1.94, Te at 2.16 Å"}, {"atom": "O66", "spin": 0.14, "from_the_added_atom_angstrom": 7.0, "bonds": "Te at 1.94, Te at 1.96 Å"}], "other_minima": [{"uncorrected_energy_over_this_in_hse06_ev": 0.13, "unpaired_electrons": 1}], "unpaired_electrons_tried_in_either_method": [1], "starts": {"HSE06": 2, "r²SCAN": 15}, "largest_force_ev_per_angstrom": 0.041, "relaxed_positions_of_atoms_that_moved_over_0.15_angstrom": {"O1": [10.83, 6.18, 7.14], "O4": [8.55, 5.85, 5.42], "O5": [10.73, 3.29, 11.35], "O8": [6.86, 0.99, 10.2], "O11": [6.44, 2.69, 6.1], "O12": [9.53, 2.63, 2.52], "O13": [7.74, 2.48, 0.66], "O14": [8.35, 0.75, 7.15], "O16": [2.22, -0.23, 7.24], "O18": [11.07, 2.6, 8.71], "O19": [4.49, 6.43, 12.28], "O21": [1.66, 6.44, 3.58], "O23": [5.38, 1.44, 0.8], "O25": [7.49, 4.48, 2.56], "O27": [4.58, 11.08, 9.52], "O30": [10.42, 7.48, 3.67], "O36": [2.93, 8.33, 7.56], "O38": [9.61, 0.18, 1.03], "O40": [2.89, 2.05, 0.83], "O42": [6.07, 11.37, 5.89], "O46": [4.97, 3.85, 1.46], "O48": [1.01, 9.36, 9.21], "O49": [8.44, 3.04, 9.65], "O52": [1.19, 2.28, 2.9], "O60": [9.95, 11.01, 9.43], "O64": [1.71, 4.54, 1.84], "O66": [12.56, 0.93, 6.92], "O67": [0.84, 7.6, 10.94], "O68": [10.06, 5.1, 2.72], "Te72": [6.84, 2.74, 10.91], "Te76": [9.98, 2.05, 10.18], "Te77": [5.54, 5.6, 1.78], "Te78": [5.49, 11.02, 11.13], "Te80": [9.89, 0.76, 2.77], "Te81": [11.38, 6.35, 2.28], "Te84": [8.52, 8.05, 3.71], "Te86": [4.51, 2.04, 2.32], "Te87": [8.99, 3.98, 1.23], "Te90": [11.85, 8.61, 11.13], "Te92": [8.32, 9.95, 0.86], "Te98": [1.82, 7.63, 9.1], "F103": [12.23, 5.23, 12.46]}}, {"charge": "−1", "unpaired_electrons": 0, "lowest_of_the_charges_tried_at_fermi_levels": "above 0.67 eV", "formation_energy_in_hse06_ev": -0.2, "formation_energy_in_r2scan_ev": -0.93, "correction_included_in_hse06_ev": 0.01, "bonds_of_the_added_F": "Te at 1.95 Å", "unpaired_electrons_tried_in_either_method": [0], "starts": {"HSE06": 1, "r²SCAN": 10}, "largest_force_ev_per_angstrom": 0.034, "relaxed_positions_of_atoms_that_moved_over_0.15_angstrom": {"O1": [10.95, 6.27, 7.04], "O4": [8.85, 6.05, 5.14], "O5": [10.91, 3.15, 11.71], "O12": [9.46, 2.62, 2.72], "O15": [9.79, 3.75, 6.16], "O16": [2.25, -0.26, 7.27], "O19": [4.5, 6.42, 12.28], "O25": [7.61, 4.57, 2.64], "O27": [4.61, 11.19, 9.56], "O28": [5.68, 8.62, 7.39], "O29": [2.35, 4.27, 10.85], "O30": [10.64, 7.39, 3.53], "O31": [10.48, 7.27, 0.84], "O39": [6.4, 9.17, 4.02], "O40": [2.96, 2.02, 0.83], "O42": [5.83, 11.41, 5.94], "O44": [6.89, 10.77, 1.69], "O53": [12.2, 9.54, 1.09], "O62": [9.05, 8.85, 5.19], "O64": [1.67, 4.51, 1.86], "O67": [0.85, 7.64, 10.94], "O68": [10.44, 4.95, 2.58], "Te73": [6.51, 10.96, 3.77], "Te81": [11.62, 6.3, 2.01], "Te84": [8.78, 7.78, 3.69], "Te87": [9.13, 3.9, 1.28], "Te92": [8.4, 9.96, 0.97], "Te96": [10.55, 5.32, 5.48], "Te98": [1.84, 7.61, 9.09], "F103": [12.4, 5.29, 12.14]}}]}